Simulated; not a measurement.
{"formula": "Na3LiCe2S6", "space_group": "C2/m", "property": "Bader charges", "method": {"name": "r²SCAN, with Bader's analysis of the density", "program": "our DFT code", "known_error": "In our tests on over 100 crystals, our DFT code's and VASP's mean charges of an element differed by 0.01 e in the median, and by about 0.3 e at most, in perchlorates, where our DFT code's match a calculation with all the electrons."}, "notes": ["A Bader charge is not an oxidation state: in a salt it's usually smaller, and in an alloy it also counts how the atoms share the space.", "Our own script averages the atoms' charges, and gives any maximum of the density on a bond between two like atoms of a non-metal or metalloid to those atoms.", "The remaining notes are on the crystal's structure and ground state.", "r²SCAN leaves the 4f electron of trivalent Ce at the Fermi level, which can make an insulator a metal. A partly filled 4f shell has several states in r²SCAN, and a calculation can end in one that is up to 0.1 eV per atom above the lowest.", "The gap in r²SCAN is typically 20 to 30% too narrow, by our tests."], "caution": "The crystal's structure or ground state is in some doubt; see the notes after the results.", "values": {"mean_charges_e": {"Na": 0.86, "Li": 0.92, "Ce": 1.97, "S": -1.24}, "mean_basin_volumes_Å3": {"Na": 9.4, "Li": 4.2, "Ce": 18.2, "S": 34.0}}, "structure": {"cell": {"a": 6.946, "b": 12.021, "c": 6.938, "beta": 109.46}, "sites": [["Na", "2a", 0, 0, 0], ["Na", "4g", 0, 0.3383, 0], ["Li", "2d", 0, 0.5, 0.5], ["Ce", "4h", 0, 0.1671, 0.5], ["S", "4i", 0.2331, 0, 0.7284], ["S", "8j", 0.2477, 0.3284, 0.7278]], "relaxed_in": "r²SCAN", "starting_structure": "a calculated one from the Alexandria database"}, "ground_state": {"method": "r²SCAN", "program": "our DFT code", "energy_above_hull_meV_per_atom": 8, "magnetic_order": "none"}, "notes_on_the_results": {"notes": ["The remaining notes are on the crystal's structure and ground state.", "Its Ce comes out tetravalent, with no moment, which is doubtful in a compound without N, O, F or Cl: in our tests Ce was trivalent in all 30 such compounds that had a gap and a measured structure, though most of their formulas ask for that. So the real crystal, if it exists, may have moments on Ce, and then a narrower gap or none, whatever the method's usual error."]}, "run_times": {"this_property": ["Our DFT code, r²SCAN single point with Bader charges (12 atoms, 135 k-points): 52 s on 4 vCPUs (Intel Xeon)."]}}